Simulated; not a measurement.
{"formula": "Mg2Rh2Ge3", "space_group": "C2/m", "property": "orbital make-up of the electronic states", "method": {"name": "r²SCAN, with Löwdin's projections of the states", "program": "our DFT code", "known_error": "In our tests on 61 crystals, our DFT code and VASP agreed within 0.05 eV on a centre and 1 point on a share nine times in ten, but another choice of orbitals often changes a share by 10 to 60% of itself, and typically moves a centre by 0.1 eV, or by 0.3 for an early metal's d and 0.7 for a metal's p."}, "notes": ["Our DFT code projects the states on free atoms' orbitals, made orthogonal by Löwdin's method, and our own script averages over energy, so counts and shares are approximate.", "A shell's centre is the mean energy of the middle 80% of its filled states, over all its element's atoms, and its marks are the means around their 10% and 90% points. Its count includes its share of the bonds, so a formally empty shell has one too.", "Energies are from the Fermi level, and states are counted down to −12 eV, or −17 for Ge 4s and Ge 4p. A shell may have gaps between its marks, so its centre is a mean and needn't be a level. Weight in a distant band can pull a mark far out, and the centre too.", "Densities of states are of both spins, and are converged to about 5%, except beside narrow peaks and in dips. Those at the Fermi level are averaged over about 0.1 eV, so beside a steep edge they take in its tail.", "The rest of the states lies in shells that aren't named, such as most elements' outer s, or in no orbital, as between the atoms. Most metals' empty p shells aren't projected on, so their neighbours' counts and shares take in part of that weight."], "structure": {"cell": {"a": 9.453, "b": 3.927, "c": 6.806, "beta": 112.96}, "sites": [["Mg", "4i", 0.3373, 0, 0.194], ["Rh", "4i", 0.3727, 0, 0.7866], ["Ge", "2a", 0, 0, 0], ["Ge", "4i", 0.1269, 0, 0.462]], "relaxed_in": "r²SCAN", "starting_structure": "a calculated one from the Alexandria database"}, "values": {"filled_shells": {"Rh 4d": {"electrons_per_atom": 8.6, "centre_eV": -3.17, "lower_mark_eV": -5.4, "upper_mark_eV": -1.5}, "Ge 4s": {"electrons_per_atom": 1.5, "centre_eV": -9.24, "lower_mark_eV": -11.6, "upper_mark_eV": -3.6}, "Ge 4p": {"electrons_per_atom": 3.0, "centre_eV": -4.0, "lower_mark_eV": -7.8, "upper_mark_eV": -1.0}}, "states_at_the_fermi_level_per_eV_per_atom": 0.3, "mean_states_per_eV_per_atom_in_ranges_from_the_fermi_level": {"−1.5 to 0 eV": 0.34, "−0.3 to 0 eV": 0.29, "0 to 0.3 eV": 0.29, "0 to 1.5 eV": 0.33}, "shares_at_the_fermi_level_percent": {"Ge 4p": 42, "Rh 4d": 31, "Ge 4s": 6, "the rest": 21}, "states_at_the_fermi_level_per_eV_per_atom_of_its_element": {"Rh 4d": 0.32, "Ge 4s": 0.043, "Ge 4p": 0.29}}, "ground_state": {"method": "r²SCAN", "program": "our DFT code", "energy_above_hull_meV_per_atom": 59, "magnetic_order": "none"}, "notes_on_the_results": {"notes": ["Within 1.5 eV of the Fermi level the density of states, per eV and atom and averaged over about 0.1 eV, is highest (0.46) at −1.25 eV. Within 1.5 eV of the Fermi level it is lowest (0.26) at +0.30 eV."]}, "run_times": {"this_property": ["Our DFT code, r²SCAN single point with density of states (7 atoms, 600 k-points, 3,564-point k-mesh for the density of states): 33 s on 16 vCPUs (AMD EPYC)."]}}